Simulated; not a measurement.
{"material": "amorphous Si₂₈Ge₁₀Te₆₂", "family": "selector and phase-change alloys", "design": {"base": "Te", "second": "Si", "second_percent": 28, "third": "Ge", "third_percent": 10, "fourth": null, "fourth_percent": 0}, "nominal_atomic_percent": {"Ge": 10.0, "Si": 28.0, "Te": 62.0}, "method": "One cell of this glass, which learned potentials quenched from the melt and DFT then relaxed. One cell's values scatter about the glass's. The melts were cooled under a load, which was chosen to bring six trial glasses near their measured densities. So fast a quench leaves more disorder than a real glass has, and the composition may really crystallise or unmix. VASP then calculated the cells in r²SCAN+rVV10 at one k-point, without spin. A cell counts as relaxed if no force is over 0.15 eV/Å. A learned potential proposes how the ions follow a strain or a field, and directions in which it slides are pinned. That can leave one cell's modulus a fifth too high. The moduli are Voigt's averages, an upper bound. Neighbours are counted within 0.4 Å of the sum of their covalent radii but not across four-membered rings, and their means are over the atoms. The mean bond length averages each kind of bond's median. The formation energy is from the elements' crystals and molecules, whose runs had their own cutoff and k-meshes, with no correction. The electrons' responses are plain r²SCAN's. The spectrum is of independent electrons on a finer mesh, with the empty bands raised by HSE06's shift. Tauc's line is fitted where α is 100,000 to 400,000 per cm. The index is at 1550 nm, from that spectrum alone. The index leaves out the defects' absorption, below the Tauc gap or under 0.25 eV in r²SCAN. A nearly gapless cell's index can be a fifth from the others'.", "check_against_measurements": {"summary": "Against measurements on chalcogenide films and glasses, this method's mean error, and its root-mean-square error in a change, were: density 3% low and 4% (32 cases, and 1 with no value); Young's modulus 14% low and 20% (32 cases); index 7% high and 11% (18 cases); dielectric constant κ 4% high and 24% (8 cases, and 2 with no value); Tauc gap 22% low and 29% (27 cases). Over amorphous materials of all sorts, they were 1% high and 2% for 50 bond lengths, and 1% high and 13% for 53 coordination numbers. Between like materials the Tauc gap did no better than predicting no change. There were too few cases to judge dielectric constant κ. No formation energy or thermal conductivity was compared.", "properties": {"density": {"bar": "met", "least_change_taken_as_resolved": "10%"}, "Young's modulus": {"bar": "missed, with an error in a change of 20%, against a bar of 13% and 44% for predicting no change", "least_change_taken_as_resolved": "22%"}, "refractive index": {"bar": "missed, with an error in a change of 11%, against a bar of 3.5% and 22% for predicting no change", "least_change_taken_as_resolved": "13%"}, "mean bond length": {"bar": "missed, with an error in a change of 2.7% among films, against a bar of 2% and 22% for predicting no change", "least_change_taken_as_resolved": "4%"}, "mean coordination number": {"bar": "missed, with an error in a change of 13% (15% among films), against a bar of 10% and 69% for predicting no change", "least_change_taken_as_resolved": "17%"}}, "failed": {"Tauc gap, between like materials": "an error in a change of 29%, against a bar of 9% and 24% for predicting no change"}}, "atoms_in_the_cell": {"Ge": 10, "Si": 28, "Te": 62}, "density_g_per_cm3": 4.492, "youngs_modulus_gpa": 18.592, "mean_coordination": 2.72, "mean_bond_length_angstrom": 2.544, "formation_energy_ev_per_atom": 0.024, "static_dielectric_constant": 11.401, "refractive_index": 3.139, "tauc_gap_ev": 1.013, "bulk_modulus_gpa": 14.006, "shear_modulus_gpa": 7.27, "electronic_dielectric_constant": 8.88, "hse06_gap_between_levels_at_gamma_ev": 0.963, "failures": [], "structure_from_the_learned_potential": {"cubic_cell_side_angstrom": 15.133, "positions_angstrom": {"Ge": [[9.528, 3.673, 14.619], [6.028, 1.179, 10.368], [10.635, 1.987, 13.15], [11.926, 9.074, 10.456], [0.659, 14.567, 6.384], [3.478, 4.444, 7.436], [3.617, 2.814, 1.875], [7.474, 2.803, 0.938], [14.975, 2.872, 7.612], [6.19, 14.195, 5.941]], "Si": [[6.466, 8.99, 2.839], [7.897, 11.624, 8.636], [11.912, 7.973, 2.949], [12.734, 7.225, 7.345], [3.911, 0.897, 0.465], [10.887, 2.317, 2.249], [0.116, 9.37, 12.825], [8.173, 4.122, 11.483], [15.107, 10.4, 1.195], [3.428, 8.186, 4.902], [13.045, 1.456, 13.129], [13.658, 14.146, 7.494], [3.551, 1.967, 4.167], [5.499, 6.323, 10.349], [1.499, 3.338, 13.952], [13.755, 0.394, 9.377], [11.169, 0.33, 0.969], [8.939, 9.488, 0.991], [5.1, 10.438, 10.698], [4.468, 4.514, 11.483], [3.998, 14.814, 3.827], [2.946, 9.221, 2.875], [12.063, 14.569, 4.199], [6.149, 12.368, 11.639], [10.936, 7.998, 5.97], [0.124, 8.051, 0.98], [0.474, 6.23, 6.694], [9.416, 9.862, 8.754]], "Te": [[8.33, 13.142, 10.603], [12.668, 2.584, 8.969], [1.243, 2.285, 5.012], [10.342, 6.381, 4.086], [6.659, 1.339, 7.168], [11.498, 4.405, 0.987], [7.141, 7.754, 0.725], [15.092, 12.171, 7.875], [9.171, 5.742, 13.117], [3.818, 2.755, 9.819], [2.611, 7.601, 0.988], [1.232, 11.161, 14.263], [2.636, 5.416, 12.931], [4.449, 14.166, 11.19], [9.617, 2.184, 10.784], [3.63, 13.582, 6.006], [14.129, 6.735, 2.796], [1.024, 10.705, 3.458], [2.717, 14.178, 1.738], [14.504, 3.447, 12.533], [8.582, 10.253, 3.343], [1.213, 3.639, 1.31], [6.285, 11.911, 14.147], [1.131, 0.674, 8.814], [12.476, 6.605, 9.791], [8.619, 2.561, 3.266], [1.599, 8.574, 10.958], [11.359, 13.88, 6.521], [13.443, 5.106, 6.067], [8.658, 8.283, 6.967], [2.631, 11.116, 10.663], [5.737, 8.31, 11.984], [9.766, 14.889, 14.106], [13.254, 14.54, 11.634], [12.009, 9.876, 4.613], [5.495, 4.528, 1.323], [13.195, 10.619, 12.131], [6.456, 14.522, 3.405], [10.257, 13.798, 2.636], [11.3, 8.613, 0.541], [9.403, 8.997, 11.111], [2.641, 1.149, 13.423], [8.16, 12.573, 6.325], [6.165, 3.034, 12.685], [11.793, 10.632, 8.357], [1.076, 4.983, 8.831], [13.612, 0.44, 0.257], [8.982, 11.28, 14.344], [5.562, 3.11, 5.307], [6.403, 0.463, 0.086], [5.818, 7.383, 4.675], [12.457, 1.953, 4.171], [14.463, 7.211, 13.892], [4.259, 6.947, 8.307], [14.903, 8.602, 6.988], [2.727, 9.814, 6.572], [7.588, 5.278, 9.372], [5.658, 10.545, 8.264], [2.294, 5.862, 4.954], [14.181, 13.569, 3.283], [12.904, 11.601, 1.588], [4.818, 10.832, 2.531]]}}, "structure_relaxed_by_dft": {"cubic_cell_side_angstrom": 15.159, "positions_angstrom": {"Ge": [[9.473, 3.786, 14.659], [6.078, 1.191, 10.383], [10.632, 2.122, 13.2], [11.907, 8.974, 10.509], [0.559, 14.088, 6.466], [3.615, 4.627, 7.51], [3.51, 2.935, 1.978], [7.398, 2.928, 0.967], [0.488, 2.603, 7.753], [6.241, 14.296, 5.985]], "Si": [[6.446, 9.003, 2.754], [7.976, 11.649, 8.545], [11.946, 7.91, 2.945], [12.708, 7.235, 7.345], [3.846, 0.968, 0.61], [10.858, 2.299, 2.241], [0.07, 9.441, 12.817], [8.342, 4.234, 11.415], [15.095, 10.397, 1.193], [3.437, 8.2, 4.875], [13.006, 1.502, 13.213], [13.588, 13.941, 7.609], [3.446, 2.036, 4.292], [5.509, 6.376, 10.428], [1.476, 3.354, 13.99], [13.815, 0.318, 9.294], [11.119, 0.326, 0.988], [9.02, 9.475, 0.918], [5.204, 10.493, 10.736], [4.56, 4.509, 11.566], [3.945, 14.914, 3.927], [2.927, 9.221, 2.858], [11.972, 14.535, 4.28], [6.316, 12.404, 11.638], [10.9, 7.934, 5.966], [0.082, 8.065, 0.934], [0.47, 6.24, 6.635], [9.402, 9.822, 8.691]], "Te": [[8.428, 13.214, 10.477], [13.092, 2.547, 8.334], [1.008, 2.35, 5.108], [10.341, 6.318, 4.066], [6.598, 1.437, 7.27], [11.554, 4.372, 0.977], [7.157, 7.798, 0.624], [15.099, 12.046, 8.223], [9.295, 5.859, 13.087], [3.84, 2.765, 9.913], [2.578, 7.632, 0.951], [1.168, 11.204, 14.287], [2.676, 5.407, 12.971], [4.595, 14.239, 11.394], [9.859, 2.345, 10.722], [3.707, 13.642, 6.105], [14.183, 6.714, 2.767], [1.002, 10.709, 3.455], [2.655, 14.239, 1.846], [14.535, 3.407, 12.531], [8.577, 10.233, 3.257], [1.103, 3.719, 1.306], [6.583, 12.088, 14.157], [1.237, 0.299, 8.869], [12.494, 6.517, 9.791], [8.608, 2.648, 3.256], [1.608, 8.742, 10.951], [11.317, 13.715, 6.601], [13.454, 5.142, 6.033], [8.598, 8.288, 6.883], [2.753, 11.244, 10.745], [5.732, 8.359, 12.055], [9.69, 15.028, 14.126], [12.972, 14.718, 11.538], [11.999, 9.81, 4.617], [5.418, 4.633, 1.375], [13.103, 10.611, 12.174], [6.41, 14.679, 3.434], [10.188, 13.801, 2.646], [11.365, 8.555, 0.53], [9.347, 8.975, 11.07], [2.632, 1.174, 13.552], [8.033, 12.447, 6.144], [6.404, 3.089, 12.67], [11.82, 10.445, 8.329], [1.164, 4.981, 8.788], [13.579, 0.403, 0.268], [9.239, 11.345, 14.388], [5.508, 3.132, 5.29], [6.32, 0.568, 0.155], [5.809, 7.363, 4.559], [12.296, 1.91, 4.286], [14.516, 7.219, 13.838], [4.223, 7.137, 8.444], [14.881, 8.594, 6.939], [2.727, 9.795, 6.563], [7.59, 5.395, 9.355], [5.706, 10.63, 8.284], [2.381, 5.848, 4.977], [14.101, 13.533, 3.372], [12.868, 11.535, 1.64], [4.788, 10.846, 2.489]]}}, "run_times": ["melt and quench on a learned NEP in LAMMPS, and an anneal on PET-MAD-S 1.6, 6 runs (100 atoms): 767 to 1,179 s each on 4 vCPUs (AMD EPYC).", "r²SCAN+rVV10 relaxation in VASP, 6 runs (100 atoms): 454 to 1,273 s each on 16 vCPUs (AMD EPYC, Intel Xeon).", "r²SCAN response to a field in VASP, 4 runs (100 atoms): 2,066 to 5,151 s each on 16 vCPUs (AMD EPYC).", "r²SCAN+rVV10 force constants in VASP, 4 runs (100 atoms): 540 to 750 s each on 16 vCPUs (AMD EPYC).", "r²SCAN+rVV10 elastic constants in VASP, 6 runs (100 atoms): 939 to 2,079 s each on 16 vCPUs (AMD EPYC, Intel Xeon).", "HSE06 levels in VASP, 4 runs (100 atoms): 169 to 194 s each on 16 vCPUs (AMD EPYC, Intel Xeon).", "r²SCAN optical spectrum in VASP, 4 runs (100 atoms): 438 to 764 s each on 16 vCPUs (AMD EPYC, Intel Xeon)."]}